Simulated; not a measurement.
{"formula": "NpH3", "space_group": "Cmc2_1", "property": "Bader charges", "method": {"name": "r²SCAN, with Bader's analysis of the density", "program": "our DFT code", "known_error": "In our tests on over 100 crystals, our DFT code's and VASP's mean charges of an element differed by 0.01 e in the median, and by about 0.3 e at most, in perchlorates, where our DFT code's match a calculation with all the electrons."}, "notes": ["A Bader charge is not an oxidation state: in a salt it's usually smaller, and in an alloy it also counts how the atoms share the space.", "Our own script averages the atoms' charges, and gives any maximum of the density on a bond between two like atoms of a non-metal or metalloid to those atoms.", "The values leave out spin–orbit coupling.", "The remaining notes are on the crystal's structure and ground state.", "A partly filled 5f shell has several states in r²SCAN, and a calculation can end in one that is up to 0.1 eV per atom above the lowest, with another gap and another ranking of the magnetic orders. An order of the 5f electrons can distort a crystal far more here than it really does: in our tests it strained a cubic one by 3.5%.", "The ground state's moments on neptunium are the spins alone, without the orbital moments that spin–orbit coupling brings. The real moments on neptunium, and their order, may be quite different, or they may vanish.", "r²SCAN puts the filled 5f levels of neptunium too high and the empty ones too low, so the real gap may be much wider than r²SCAN's.", "The ground state's two gaps alone don't show whether spin–orbit coupling has inverted the bands.", "With spin–orbit coupling a gap in r²SCAN is usually too narrow, unless the bands are inverted, so it needn't be nearer the real one than the gap without.", "r²SCAN can choose the wrong magnetic order, or give one to a crystal that really has none."], "caution": "The crystal's structure or ground state is in some doubt; see the notes after the results.", "values": {"mean_charges_e": {"Np": 1.8, "H": -0.6}, "mean_basin_volumes_Å3": {"Np": 19.6, "H": 7.2}}, "structure": {"cell": {"a": 11.281, "b": 6.524, "c": 6.725}, "sites": [["Np", "4a", 0, 0.1667, 0], ["Np", "8b", 0.166, 0.3347, 0.5002], ["H", "4a", 0, 0.1527, 0.3424], ["H", "4a", 0, 0.1954, 0.6574], ["H", "4a", 0, 0.4981, 0.9392], ["H", "8b", 0.1517, 0.3469, 0.1574], ["H", "8b", 0.1665, 0.0008, 0.5864], ["H", "8b", 0.1733, 0.3253, 0.8426]], "relaxed_in": "r²SCAN", "starting_structure": "a calculated one from the Materials Project"}, "ground_state": {"method": "r²SCAN", "program": "our DFT code", "energy_above_hull_meV_per_atom": 41, "magnetic_order": "ferrimagnetic", "kind_of_order_is_decided_in_this_method": false}, "notes_on_the_results": {"notes": ["The remaining notes are on the crystal's structure and ground state.", "The crystal's relaxation moved far from the starting structure.", "The crystal's structure is within 0.1 Å of space group P6_3cm.", "The crystal's relaxation began in space group P-3c1 with 24 atoms in the primitive cell, and didn't keep that symmetry.", "The crystal lies 41 meV per atom above another structure of this formula, one built by analogy with a form of UH₃, in space group Pm-3n.", "The magnetic order is undecided, since the order that was lowest in rougher runs has no final run on this structure.", "The pattern of the opposed spins is in doubt, since the order that was lowest in rougher runs seems to lack a change of structure by which the ground state gained."]}, "run_times": {"this_property": ["Our DFT code, r²SCAN single point with Bader charges (24 atoms, 486 k-points, spin-polarised): 3.5 min on 16 vCPUs (AMD EPYC)."]}}